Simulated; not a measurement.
{"formula": "Rb3Ag2NiBr9", "space_group": "P-3m1", "property": "band gap", "method": {"name": "HSE06, without phonons or spin–orbit coupling", "program": "dft", "known_error": "In our tests HSE06 left no gap in two magnets that are measured to have one of about 1 eV or more."}, "notes": ["The calculation keeps the crystal's symmetry, so it could miss a gap that needs orbitals or charges to order, or atoms to pair.", "The remaining notes are on the crystal's structure and ground state.", "r²SCAN+U+rVV10 can choose the wrong magnetic order, or give one to a crystal that really has none."], "caution": "The crystal's structure or ground state is in some doubt; see the notes after the results.", "values": {"band_gap_eV": 0.0, "sizes_of_the_largest_moments_within_atomic_spheres_μB": {"Ni": 1.56}}, "structure": {"cell": {"a": 7.433, "c": 9.143}, "sites": [["Rb", "1a", 0, 0, 0], ["Rb", "2d", "1/3", "2/3", 0.3379], ["Ag", "2d", "1/3", "2/3", 0.8293], ["Ni", "1b", 0, 0, 0.5], ["Br", "3e", 0.5, 0, 0], ["Br", "6i", 0.1607, 0.8393, 0.6606]], "relaxed_in": "r²SCAN+U+rVV10 (U = 2.4 eV on Ni)", "starting_structure": "a calculated one from the Alexandria database"}, "ground_state": {"method": "r²SCAN+U+rVV10", "program": "dft", "energy_above_hull_meV_per_atom": 34, "band_gap_eV": 0.0, "magnetic_order": "antiferromagnetic"}, "notes_on_the_results": {"notes": ["The remaining notes are on the crystal's structure and ground state.", "The ground state's Fermi level lies about 0.5 eV below a gap of about 1.2 eV, with 4 holes between them for every 30 atoms.", "The crystal comes out as a metal with its U, which suits insulators: a U favours moments, and an order of charges or orbitals that would open a gap can be missed."]}, "run_times": {"this_property": ["HSE06 single point with band energies, 2 runs (30 atoms, 9 k-points, bands at 7 k-points, spin-polarised): 2.1 to 2.5 min each on 32 vCPUs (Intel Xeon).", "PBEsol+U single point, 2 runs (30 atoms, 4 k-points, spin-polarised): 9 s each on 4 vCPUs (AMD EPYC).", "PBEsol+U search for the lowest filling of the orbitals (30 atoms, 4 k-points, spin-polarised, light settings): 53 s on 4 vCPUs (AMD EPYC).", "Together these used 2.5 vCPU-hours."]}}